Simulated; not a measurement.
{"formula": "Cs2Th(BO3)2", "space_group": "R-3m", "property": "electric field gradients and quadrupole couplings", "method": {"name": "r²SCAN", "program": "dft", "known_error": "In our tests on 74 crystals, 83 quadrupole couplings of various elements lay typically 10% from the measured ones, and within 25% four times in five, though small ones can be far off."}, "notes": ["The gradients are for atoms at rest. Vzz is the tensor's principal value of largest size. A coupling is the size of eQVzz/h, for the isotope's tabulated quadrupole moment Q (Stone, IAEA, INDC(NDS)-0833, 2021).", "Spin–orbit coupling is left out, which can move the gradients at and beside Th. In our tests it moved some heavy elements' by next to nothing, and Bi's in Bi₂Se₃ by over half.", "We haven't compared a gradient at Th with measurement, so the known error doesn't cover it.", "The remaining notes are on the crystal's structure and ground state.", "The gap in r²SCAN is typically 20 to 30% too narrow, by our tests."], "structure": {"cell": {"a": 5.666, "c": 20.616}, "sites": [["Cs", "6c", 0, 0, 0.2111], ["Th", "3a", 0, 0, 0], ["B", "6c", 0, 0, 0.3983], ["O", "18h", 0.141, 0.859, 0.6014]], "relaxed_in": "r²SCAN", "starting_structure": "a calculated one, made by putting other elements into a structure from the Materials Project or the Crystallography Open Database and relaxing it with the learned potential PET-OMat"}, "values": {"sites": {"Cs": {"Vzz_1e21_V_per_m2": 7.67, "asymmetry": 0.0, "isotope": "133Cs", "quadrupole_coupling_size_MHz": 0.636, "highest_NQR_line_MHz": 0.136}, "Th": {"Vzz_1e21_V_per_m2": 12.1, "asymmetry": 0.0, "isotope": "229Th", "quadrupole_coupling_size_MHz": 911, "highest_NQR_line_MHz": 273}, "B": {"Vzz_1e21_V_per_m2": 2.65, "asymmetry": 0.0, "Vzz_axis": "along c", "isotope": "11B", "quadrupole_coupling_size_MHz": 2.6, "highest_NQR_line_MHz": 1.3}, "O": {"Vzz_1e21_V_per_m2": -5.95, "asymmetry": 0.75, "isotope": "17O", "quadrupole_coupling_size_MHz": 3.68, "highest_NQR_line_MHz": 1.02}}}, "ground_state": {"method": "r²SCAN", "program": "dft", "energy_above_hull_meV_per_atom": 25, "magnetic_order": "none"}, "notes_on_the_results": {"notes": ["By Löwdin's projections, B's p orbital along the axis of Vzz holds 0.53 electrons, and the two across it 0.64 each on average. These counts move charge from anions to cations, so they compare only between sites with like neighbours, and to about 0.03 electron. In our tests an imbalance of under 0.2 electron followed the gradient poorly."]}, "run_times": {"this_property": ["r²SCAN single point with electric field gradients (11 atoms, 245 k-points): 13 s on 4 vCPUs (Intel Xeon).", "r²SCAN single point (11 atoms, 245 k-points): 21 s on 4 vCPUs (Intel Xeon).", "Together these used 2.3 vCPU-minutes."]}}